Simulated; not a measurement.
{"formula": "LaTiAsO2", "space_group": "Cmcm", "property": "surface energy and work function", "of": {"face": "(1 0 0)", "termination": "LaTiAsO2, with LaTiAsO2 at 1.90 Å beneath it as cut"}, "method": {"name": "r²SCAN on a slab", "program": "dft", "known_error": "In our r²SCAN tests, work functions were 0.2 eV too low on average and up to 0.7 (37 faces of 16 crystals), and five elements' mean surface energies within 21% of measurement; compounds' are untested."}, "notes": ["The surface stress is rough: in our test on one face of a metal, it went from 0.8 to 1.9 N/m with the mesh and the thickness.", "The cut breaks 9.6 La–O (2.50 Å), 9.6 Ti–As (2.65 Å) and 4.8 La–As (3.29 Å) bonds per nm², for the two new faces together.", "The slab is bare and stoichiometric. A learned potential (PET-OMat) chose its cut and starting positions, from which r²SCAN relaxed it. A reconstruction may have been missed, and no other thickness was tried."], "caution": "Some of these results are doubtful; see the notes after them.", "structure": {"cell": {"a": 3.796, "b": 11.726, "c": 7.131}, "sites": [["La", "4c", 0, 0.2733, 0.25], ["Ti", "4a", 0, 0, 0], ["As", "4c", 0, 0.5441, 0.25], ["O", "8f", 0, 0.1583, 0.5503]], "relaxed_in": "r²SCAN", "starting_structure": "a guess, made by putting other elements into another crystal's structure, and relaxing or resizing it with learned potentials", "slab": {"atoms": 60, "thickness_A": 11.4, "surface_cell": {"a": 7.13, "b": 11.73, "gamma": 90.0}}}, "values": {"surface_energy_J_per_m2": 1.0, "work_function_eV": null, "tensile_surface_stress_averaged_over_directions_N_per_m": 1.0, "outer_atoms_move_out_from_slab_middle_A": {"La": -0.08, "Ti": -0.43, "As": 0.09, "O": 0.23}}, "ground_state": {"method": "r²SCAN", "program": "dft", "energy_above_hull_meV_per_atom": 0, "magnetic_order": "none"}, "notes_on_the_results": {"notes": ["The crystal has next to no gap, but the slab has one of 0.60 eV, and its Fermi level is taken at the middle of that. So its levels are unreliable, and aren't given as values.", "The remaining notes are on the crystal's structure and ground state.", "The ground state's bands, in r²SCAN, touch or overlap only slightly, and that functional can close a real gap."]}, "run_times": {"this_property": ["The learned potential PET-OMat, first guess at the structure, which DFT may not use (10 atoms): 8 s on 4 vCPUs (Intel Xeon).", "The learned potential PET-OMat, screening and relaxations of candidate slabs, 3 runs (at most 112 atoms): from 41 s (1 face) to 5.8 min (15 faces) on 16 vCPUs (AMD EPYC), summing to 7.6 min.", "r²SCAN relaxation in a fixed cell, 4 runs (cell with vacuum): from 71 s to 2.1 min (both of those: 40 atoms, 30 k-points, 8 steps) on 16 vCPUs (AMD EPYC), summing to 6.3 min.", "r²SCAN single point, 7 runs: from 38 s (20 atoms, 720 k-points) to 1.9 min (50 atoms, 54 k-points, cell with vacuum) on 16 vCPUs (AMD EPYC), summing to 8.5 min.", "r²SCAN single point with band energies, 3 runs (cell with vacuum): from 58 s (60 atoms, 40 k-points, bands at 14 k-points) to 2.3 min (40 atoms, 72 k-points, bands at 20 k-points) on 16 vCPUs (AMD EPYC), summing to 5.1 min.", "Together these used 7.3 vCPU-hours.", "These runs were for 4 cuts of its faces together."]}}